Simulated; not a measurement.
{"formula": "Ta12O29", "space_group": "C2/m", "property": "surface energy and work function", "of": {"face": "(2 0 -1)", "termination": "O (out of TaO), with Ta (out of TaO2) at 0.49 Å, 2 O (out of TaO2) at 1.08 Å, Ta (out of TaO) at 1.63 Å and 2 O at 2.07 Å beneath it as cut"}, "method": {"name": "r²SCAN on a slab", "program": "dft", "known_error": "In our r²SCAN tests, work functions were 0.2 eV too low on average and up to 0.7 (37 faces of 16 crystals), and five elements' mean surface energies within 21% of measurement; compounds' are untested."}, "notes": ["The surface stress is rough: in our test on one face of a metal, it went from 0.8 to 1.9 N/m with the mesh and the thickness.", "The cut isn't flat, but goes round some atoms.", "The cut breaks 17.4 Ta–O (2.22 to 2.33 Å) bonds per nm², for the two new faces together.", "The slab is bare and stoichiometric. A learned potential (PET-OMat) chose its cut and starting positions, from which r²SCAN relaxed it. A reconstruction may have been missed, and no other thickness was tried.", "The values leave out spin–orbit coupling."], "values": {"surface_energy_J_per_m2": 0.91, "work_function_eV": 3.07, "tensile_surface_stress_averaged_over_directions_N_per_m": 4.1, "outer_atoms_move_out_from_slab_middle_A": {"O": -0.04}}, "structure": {"cell": {"a": 20.686, "b": 3.841, "c": 15.647, "beta": 113.09}, "sites": [["Ta", "4i", 0.0391, 0, 0.1318], ["Ta", "4i", 0.0677, 0, 0.6], ["Ta", "4i", 0.12, 0, 0.4034], ["Ta", "4i", 0.1452, 0, 0.8699], ["Ta", "4i", 0.2243, 0, 0.1344], ["Ta", "4i", 0.3037, 0, 0.4024], ["O", "2a", 0, 0, 0], ["O", "4i", 0.0316, 0, 0.4387], ["O", "4i", 0.0556, 0, 0.8648], ["O", "4i", 0.0766, 0, 0.2808], ["O", "4i", 0.1019, 0, 0.7246], ["O", "4i", 0.1383, 0, 0.1421], ["O", "4i", 0.1655, 0, 0.5709], ["O", "4i", 0.1894, 0, 0.0016], ["O", "4i", 0.2184, 0, 0.416], ["O", "4i", 0.249, 0, 0.8593], ["O", "4i", 0.2724, 0, 0.2768], ["O", "4i", 0.333, 0, 0.1385], ["O", "4i", 0.3667, 0, 0.5564], ["O", "4i", 0.4152, 0, 0.4156], ["O", "4i", 0.4557, 0, 0.854]], "relaxed_in": "r²SCAN", "starting_structure": "a guess, made by putting other elements into another crystal's structure, and relaxing or resizing it with learned potentials", "slab": {"atoms": 82, "thickness_A": 19.9, "surface_cell": {"a": 3.84, "b": 15.12, "gamma": 82.7}}}, "ground_state": {"method": "r²SCAN", "program": "dft", "energy_above_hull_meV_per_atom": 19, "magnetic_order": "none"}, "notes_on_the_results": {"notes": ["The remaining notes are on the crystal's structure and ground state.", "The ground state's Fermi level lies about 0.8 eV above a gap of about 2.5 eV, with 2 electrons between them for every 41 atoms."]}, "run_times": {"this_property": ["The learned potential PET-OMat, first guess at the structure, which DFT may not use (41 atoms): 12 s on 4 vCPUs (Intel Xeon).", "The learned potential PET-OMat, screening and relaxations of candidate slabs, 4 runs: from 2.0 min (at most 112 atoms, 1 face) to 15 min (at most 200 atoms, 7 faces) on 16 vCPUs (AMD EPYC), summing to 30 min.", "r²SCAN relaxation in a fixed cell, 3 runs (cell with vacuum): from 83 s (41 atoms, 40 k-points, 6 steps) to 3.4 min (82 atoms, 30 k-points, 12 steps) on 16 vCPUs (AMD EPYC), summing to 7.2 min.", "r²SCAN single point, 6 runs: from 57 s (41 atoms, 90 k-points, cell with vacuum) to 2.6 min (82 atoms, 60 k-points, cell with vacuum) on 16 vCPUs (AMD EPYC), summing to 12 min.", "Together these used 13 vCPU-hours.", "These runs were for 3 cuts of its faces together."]}}